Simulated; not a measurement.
{"formula": "MgAs2Te4", "space_group": "R-3m", "property": "dielectric response", "method": {"name": "r²SCAN perturbation theory for the field, and r²SCAN+rVV10 finite displacements for the vibrations, at 0 K", "program": "dft", "known_error": "In our tests against measurements, in r²SCAN, electronic permittivities of main-group and closed-shell compounds were typically 4% too high (65 crystals), and static ones over 40 were from 6 to 130% too high, the largest worst (8, mostly measured at room temperature)."}, "notes": ["In our tests on crystals that have gaps under 1.5 eV and no Pb or Bi, the electronic permittivity was up to 40% off.", "The indices and the reflectance, at normal incidence, hold well below the gap and above the vibrations, and the polarisability is by Clausius and Mossotti's relation. A single permittivity is a mean over directions, and the single index and the reflectance follow from the mean electronic permittivity. The principal indices are listed lowest first, and the birefringence is their spread.", "Tensors have x along a and y in the plane of a and b, and a Born tensor is that of the atom at its site's listed position, with a row for each direction of the field. An element's sites are numbered in the structure's order.", "The listed frequencies are harmonic, at Γ and transverse, with each degenerate set given once. Stability away from Γ wasn't calculated.", "The values leave out spin–orbit coupling.", "The remaining notes are on the crystal's structure and ground state.", "Without spin–orbit coupling, a narrow gap in r²SCAN+rVV10 of a compound of Sb, Te, Hg or Tl can be too wide as well as too narrow."], "caution": "Some of these results are doubtful; see the notes after them.", "structure": {"cell": {"a": 4.106, "c": 40.143}, "sites": [["Mg", "3a", 0, 0, 0], ["As", "6c", 0, 0, 0.423], ["Te", "6c", 0, 0, 0.1276], ["Te", "6c", 0, 0, 0.2904]], "relaxed_in": "r²SCAN+rVV10", "starting_structure": "a calculated one from the Alexandria database"}, "values": {"static_permittivity": 126, "electronic_permittivity": 23.6, "ionic_permittivity": 103, "refractive_index": 4.86, "principal_refractive_indices": [4.062, 5.213, 5.213], "birefringence": 1.151, "reflectance_below_the_gap": 0.434, "electronic_polarisability_Å3_per_formula_unit": 41.2, "static_permittivity_tensor": [[177, 0, 0], [0, 177, 0], [0, 0, 25.7]], "electronic_permittivity_tensor": [[27.2, 0, 0], [0, 27.2, 0], [0, 0, 16.5]], "born_charges_e": [{"site": "Mg", "mean": 4.16, "tensor": [[3.95, 0, 0], [0, 3.95, 0], [0, 0, 4.6]]}, {"site": "As", "mean": 5.55, "tensor": [[7.38, 0, 0], [0, 7.38, 0], [0, 0, 1.87]]}, {"site": "Te1", "mean": -2.82, "tensor": [[-4.06, 0, 0], [0, -4.06, 0], [0, 0, -0.35]]}, {"site": "Te2", "mean": -4.81, "tensor": [[-5.3, 0, 0], [0, -5.3, 0], [0, 0, -3.82]]}], "infrared_active_frequencies_cm-1": [57, 98, 103, 184, 190, 239], "permittivity_that_each_adds": [84.9, 0.92, 13.6, 1.36, 1.27, 0.79], "other_optical_frequencies_cm-1": [38, 57, 73, 123, 124, 205], "highest_polar_longitudinal_frequency_cm-1": 262}, "ground_state": {"method": "r²SCAN+rVV10", "program": "dft", "energy_above_hull_meV_per_atom": 55, "magnetic_order": "none"}, "notes_on_the_results": {"notes": ["The least direct gap is only 0.88 eV in r²SCAN+rVV10, whose gaps are usually too narrow, so the electronic permittivity and the figures that grow with it may be too large. In our tests r²SCAN's ε∞ was 7% above measurement in GaAs, but 29% in Cu₂O, whose band edge has d states.", "Of the 103 that the ions add to the mean permittivity, 84.9 comes from the vibration at 57 cm⁻¹ (kinetic energy 56% As and 44% Te) and 13.6 from that at 103 cm⁻¹ (71% Te, 16% As and 13% Mg). The polar vibrations' mean frequency, weighted by what each adds and taken over inverse squares, is 61 cm⁻¹.", "The lowest optical vibration's kinetic energy is 63% Te and 37% As, and the highest one's 77% Mg and 19% As.", "The structure's symmetry forbids piezoelectricity."]}, "run_times": {"this_property": ["r²SCAN+rVV10 finite-difference Γ-point phonons with their ground state (7 atoms, 128 k-points): 23 s on 16 vCPUs (AMD EPYC).", "r²SCAN DFPT permittivity and Born charges with their ground state (7 atoms, 128 k-points, 432-point k-mesh for the density and further k-points of its own for the field's response): 34 s on 16 vCPUs (AMD EPYC).", "Together these used 15 vCPU-minutes."]}}